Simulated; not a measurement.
{"series": "Ions by the loss of NH2 from MCl3(NH2), in the gas", "what_changes": "the central atom, M", "about": "These values are gathered from the members' own records, and the series may have further members that aren't given here. A pair of members is compared in the methods that have both. The methods disagree on it if two put it in opposite orders, each by more than any stated margin, and it's otherwise too close to tell if one is within that margin. Signs are counted likewise. A percentage is null where the mean size is within the margin. Agreement between methods doesn't show that they're right.", "quantities": [{"quantity": "the threshold at 0 K of dissociative attachment, with the electron on what is lost, in eV", "methods_and_checks": ["A threshold is the least energy that an electron has to bring for the parts at rest, with no barrier or resonance calculated, and a negative one means that the step gives out energy. Single points in PySCF, in a triple-zeta basis with diffuse functions (quadruple zeta for CCSD(T)), on ωB97X-D3(BJ) structures, with a shared spin–orbit shift and, unless the value is vertical, zero-point energy. A member may never have been made. Each ion has the lowest form that any start reached. Other isomers weren't searched for, and may lie lower. Thresholds of attachment aren't checked against measurements."], "members": [{"member": "e⁻ + TiCl3(NH2) → TiCl3 + NH2⁻", "ωB97M-V": 2.53, "PBE0-D3(BJ)": 2.74, "r²SCAN-D4": 2.96, "B2GP-PLYP-D3(BJ)": 2.87, "CCSD(T)": 2.82}, {"member": "e⁻ + ZrCl3(NH2) → ZrCl3 + NH2⁻", "ωB97M-V": 3.56, "PBE0-D3(BJ)": 3.62, "r²SCAN-D4": 3.59, "B2GP-PLYP-D3(BJ)": 3.63, "CCSD(T)": 3.55}, {"member": "e⁻ + HfCl3(NH2) → HfCl3 + NH2⁻", "ωB97M-V": 3.99, "PBE0-D3(BJ)": 4.0, "r²SCAN-D4": 3.96, "B2GP-PLYP-D3(BJ)": 4.02, "CCSD(T)": 3.9}, {"member": "e⁻ + TaCl3(NH2) → TaCl3 + NH2⁻", "note": "The methods disagree on the spin of TaCl3: the triplet is lower in PBE0-D3(BJ), by up to 0.03 eV. The relaxed TaCl3 is taken as the singlet in every method. In ωB97M-V, TaCl3 is a mixture of spins (⟨S²⟩ is 0.43, against 0.00 for a pure singlet), and no energy is corrected for that.", "ωB97M-V": 3.34, "PBE0-D3(BJ)": 3.54, "r²SCAN-D4": 3.45, "B2GP-PLYP-D3(BJ)": 3.46, "CCSD(T)": 3.28}, {"member": "e⁻ + MoCl3(NH2) → MoCl3 + NH2⁻", "ωB97M-V": 2.34, "PBE0-D3(BJ)": 2.49, "r²SCAN-D4": 2.59, "B2GP-PLYP-D3(BJ)": 2.5, "CCSD(T)": 2.35}, {"member": "e⁻ + WCl3(NH2) → WCl3 + NH2⁻", "ωB97M-V": 2.93, "PBE0-D3(BJ)": 3.01, "r²SCAN-D4": 3.05, "B2GP-PLYP-D3(BJ)": 3.02, "CCSD(T)": 2.82}, {"member": "e⁻ + RuCl3(NH2) → RuCl3 + NH2⁻", "ωB97M-V": 1.79, "PBE0-D3(BJ)": 1.85, "r²SCAN-D4": 1.85, "B2GP-PLYP-D3(BJ)": 2.04, "CCSD(T)": 1.82}, {"member": "e⁻ + IrCl3(NH2) → IrCl3 + NH2⁻", "note": "In the reference determinant of B2GP-PLYP-D3(BJ), IrCl3(NH2) is a mixture of spins (⟨S²⟩ is 1.12, against 0.75 for a pure doublet), which makes B2GP-PLYP-D3(BJ) less sure.", "ωB97M-V": 1.86, "PBE0-D3(BJ)": 2.05, "r²SCAN-D4": 2.14, "B2GP-PLYP-D3(BJ)": 1.88, "CCSD(T)": 1.93}, {"member": "e⁻ + SiCl3(NH2) → SiCl3 + NH2⁻", "ωB97M-V": 4.07, "PBE0-D3(BJ)": 3.94, "r²SCAN-D4": 3.83, "B2GP-PLYP-D3(BJ)": 3.97, "CCSD(T)": 3.99}, {"member": "e⁻ + GeCl3(NH2) → GeCl3 + NH2⁻", "ωB97M-V": 2.87, "PBE0-D3(BJ)": 2.87, "r²SCAN-D4": 2.75, "B2GP-PLYP-D3(BJ)": 2.9, "CCSD(T)": 2.93}, {"member": "e⁻ + SnCl3(NH2) → SnCl3 + NH2⁻", "ωB97M-V": 2.36, "PBE0-D3(BJ)": 2.34, "r²SCAN-D4": 2.23, "B2GP-PLYP-D3(BJ)": 2.34, "CCSD(T)": 2.38}], "agreement": {"margin": 0.05, "all methods": {"on_each_member's_sign": {"agree": 11, "disagree": 0}, "on_each_pair's_order": {"agree": 49, "disagree": 4, "too_close_to_tell": 2}}, "PBE0-D3(BJ) against ωB97M-V": {"on_each_member's_sign": {"agree": 11, "disagree": 0}, "on_each_pair's_order": {"agree": 53, "disagree": 1, "too_close_to_tell": 1}, "mean_difference": 0.0736, "mean_absolute_difference_as_percent_of_the_mean_size": 3.5, "mean_absolute_difference_in_changes_between_members_as_percent_of_their_mean_size": 13.3}, "r²SCAN-D4 against ωB97M-V": {"on_each_member's_sign": {"agree": 11, "disagree": 0}, "on_each_pair's_order": {"agree": 52, "disagree": 2, "too_close_to_tell": 1}, "mean_difference": 0.0691, "mean_absolute_difference_as_percent_of_the_mean_size": 5.7, "mean_absolute_difference_in_changes_between_members_as_percent_of_their_mean_size": 25.0}, "B2GP-PLYP-D3(BJ) against ωB97M-V": {"on_each_member's_sign": {"agree": 11, "disagree": 0}, "on_each_pair's_order": {"agree": 51, "disagree": 1, "too_close_to_tell": 3}, "mean_difference": 0.09, "mean_absolute_difference_as_percent_of_the_mean_size": 3.9, "mean_absolute_difference_in_changes_between_members_as_percent_of_their_mean_size": 15.2}, "CCSD(T) against ωB97M-V": {"on_each_member's_sign": {"agree": 11, "disagree": 0}, "on_each_pair's_order": {"agree": 52, "disagree": 1, "too_close_to_tell": 2}, "mean_difference": 0.0118, "mean_absolute_difference_as_percent_of_the_mean_size": 2.6, "mean_absolute_difference_in_changes_between_members_as_percent_of_their_mean_size": 12.6}}}, {"quantity": "the threshold at 0 K of dissociative ionisation, in eV", "methods_and_checks": ["A threshold is the least energy that an electron has to bring for the parts at rest, with no barrier or resonance calculated, and a negative one means that the step gives out energy. Single points in PySCF, in a triple-zeta basis with diffuse functions (quadruple zeta for CCSD(T)), on ωB97X-D3(BJ) structures, with a shared spin–orbit shift and, unless the value is vertical, zero-point energy. A member may never have been made. Each ion has the lowest form that any start reached. Other isomers weren't searched for, and may lie lower. The check that follows covers only the members that are marked as within it. On 16 measured thresholds of dissociative ionisation (of halomethanes, three hydrides and three carbonyls), ωB97M-V is off by a mean of 0.25 eV (2.1%), which passes the limit of 3% that was set beforehand, as do its trends."], "members": [{"member": "e⁻ + TiCl3(NH2) → TiCl3⁺ + NH2 + 2 e⁻", "ωB97M-V": 12.38, "PBE0-D3(BJ)": 12.26, "r²SCAN-D4": 12.16, "B2GP-PLYP-D3(BJ)": 12.27, "CCSD(T)": 12.4}, {"member": "e⁻ + ZrCl3(NH2) → ZrCl3⁺ + NH2 + 2 e⁻", "ωB97M-V": 12.12, "PBE0-D3(BJ)": 11.97, "r²SCAN-D4": 11.89, "B2GP-PLYP-D3(BJ)": 12.1, "CCSD(T)": 12.16}, {"member": "e⁻ + HfCl3(NH2) → HfCl3⁺ + NH2 + 2 e⁻", "ωB97M-V": 12.44, "PBE0-D3(BJ)": 12.3, "r²SCAN-D4": 12.27, "B2GP-PLYP-D3(BJ)": 12.42, "CCSD(T)": 12.43}, {"member": "e⁻ + TaCl3(NH2) → TaCl3⁺ + NH2 + 2 e⁻", "ωB97M-V": 11.7, "PBE0-D3(BJ)": 11.6, "r²SCAN-D4": 11.46, "B2GP-PLYP-D3(BJ)": 11.61, "CCSD(T)": 11.6}, {"member": "e⁻ + MoCl3(NH2) → MoCl3⁺ + NH2 + 2 e⁻", "ωB97M-V": 12.12, "PBE0-D3(BJ)": 12.01, "r²SCAN-D4": 11.89, "B2GP-PLYP-D3(BJ)": 12.01, "CCSD(T)": 12.06}, {"member": "e⁻ + WCl3(NH2) → WCl3⁺ + NH2 + 2 e⁻", "note": "The singlet of WCl3⁺ lies too close to its triplet to be sure of its spin.", "ωB97M-V": 11.9, "PBE0-D3(BJ)": 11.77, "r²SCAN-D4": 11.65, "B2GP-PLYP-D3(BJ)": 11.8, "CCSD(T)": 11.8}, {"member": "e⁻ + RuCl3(NH2) → RuCl3⁺ + NH2 + 2 e⁻", "ωB97M-V": 12.16, "PBE0-D3(BJ)": 11.88, "r²SCAN-D4": 11.64, "B2GP-PLYP-D3(BJ)": 11.98, "CCSD(T)": 12.05}, {"member": "e⁻ + IrCl3(NH2) → IrCl3⁺ + NH2 + 2 e⁻", "note": "In the reference determinant of B2GP-PLYP-D3(BJ), IrCl3(NH2) is a mixture of spins (⟨S²⟩ is 1.12, against 0.75 for a pure doublet), which makes B2GP-PLYP-D3(BJ) less sure. The quartet of IrCl3⁺ lies too close to its doublet to be sure of its spin.", "ωB97M-V": 12.12, "PBE0-D3(BJ)": 11.97, "r²SCAN-D4": 11.87, "B2GP-PLYP-D3(BJ)": 11.78, "CCSD(T)": 12.08}, {"member": "e⁻ + SiCl3(NH2) → SiCl3⁺ + NH2 + 2 e⁻", "ωB97M-V": 12.49, "PBE0-D3(BJ)": 12.43, "r²SCAN-D4": 12.34, "B2GP-PLYP-D3(BJ)": 12.45, "CCSD(T)": 12.54}, {"member": "e⁻ + GeCl3(NH2) → GeCl3⁺ + NH2 + 2 e⁻", "ωB97M-V": 12.02, "PBE0-D3(BJ)": 11.94, "r²SCAN-D4": 11.88, "B2GP-PLYP-D3(BJ)": 12.01, "CCSD(T)": 12.09}, {"member": "e⁻ + SnCl3(NH2) → SnCl3⁺ + NH2 + 2 e⁻", "ωB97M-V": 11.7, "PBE0-D3(BJ)": 11.58, "r²SCAN-D4": 11.55, "B2GP-PLYP-D3(BJ)": 11.66, "CCSD(T)": 11.75}], "agreement": {"margin": 0.05, "all methods": {"on_each_member's_sign": {"agree": 11, "disagree": 0}, "on_each_pair's_order": {"agree": 39, "disagree": 3, "too_close_to_tell": 13}}, "PBE0-D3(BJ) against ωB97M-V": {"on_each_member's_sign": {"agree": 11, "disagree": 0}, "on_each_pair's_order": {"agree": 43, "disagree": 1, "too_close_to_tell": 11}, "mean_difference": -0.131, "mean_absolute_difference_as_percent_of_the_mean_size": 1.1, "mean_absolute_difference_in_changes_between_members_as_percent_of_their_mean_size": 18.5}, "r²SCAN-D4 against ωB97M-V": {"on_each_member's_sign": {"agree": 11, "disagree": 0}, "on_each_pair's_order": {"agree": 42, "disagree": 1, "too_close_to_tell": 12}, "mean_difference": -0.232, "mean_absolute_difference_as_percent_of_the_mean_size": 1.9, "mean_absolute_difference_in_changes_between_members_as_percent_of_their_mean_size": 31.9}, "B2GP-PLYP-D3(BJ) against ωB97M-V": {"on_each_member's_sign": {"agree": 11, "disagree": 0}, "on_each_pair's_order": {"agree": 43, "disagree": 1, "too_close_to_tell": 11}, "mean_difference": -0.0964, "mean_absolute_difference_as_percent_of_the_mean_size": 0.8, "mean_absolute_difference_in_changes_between_members_as_percent_of_their_mean_size": 32.0}, "CCSD(T) against ωB97M-V": {"on_each_member's_sign": {"agree": 11, "disagree": 0}, "on_each_pair's_order": {"agree": 42, "disagree": 0, "too_close_to_tell": 13}, "mean_difference": -0.0173, "mean_absolute_difference_as_percent_of_the_mean_size": 0.5, "mean_absolute_difference_in_changes_between_members_as_percent_of_their_mean_size": 25.6}}}, {"quantity": "the threshold at 0 K of dissociative attachment, with the electron on what remains, in eV", "methods_and_checks": ["A threshold is the least energy that an electron has to bring for the parts at rest, with no barrier or resonance calculated, and a negative one means that the step gives out energy. Single points in PySCF, in a triple-zeta basis with diffuse functions (quadruple zeta for CCSD(T)), on ωB97X-D3(BJ) structures, with a shared spin–orbit shift and, unless the value is vertical, zero-point energy. A member may never have been made. Each ion has the lowest form that any start reached. Other isomers weren't searched for, and may lie lower. Thresholds of attachment aren't checked against measurements."], "members": [{"member": "e⁻ + TiCl3(NH2) → TiCl3⁻ + NH2", "note": "ωB97M-V is 0.57 eV from CCSD(T) for this value, so the main value is unsure. CCSD(T) is unsure, since its triples move it by 0.92 eV for this value.", "ωB97M-V": 1.02, "PBE0-D3(BJ)": 1.24, "r²SCAN-D4": 1.66, "B2GP-PLYP-D3(BJ)": 1.51, "CCSD(T)": 1.59}, {"member": "e⁻ + ZrCl3(NH2) → ZrCl3⁻ + NH2", "note": "The methods disagree on the spin of ZrCl3⁻: the triplet is lower in PBE0-D3(BJ), by up to 0.02 eV. The relaxed ZrCl3⁻ is taken as the singlet in every method. In the reference determinant of B2GP-PLYP-D3(BJ), ZrCl3⁻ is a mixture of spins (⟨S²⟩ is 0.62, against 0.00 for a pure singlet), which makes B2GP-PLYP-D3(BJ) less sure.", "ωB97M-V": 2.81, "PBE0-D3(BJ)": 2.87, "r²SCAN-D4": 2.84, "B2GP-PLYP-D3(BJ)": 2.98, "CCSD(T)": 2.82}, {"member": "e⁻ + HfCl3(NH2) → HfCl3⁻ + NH2", "ωB97M-V": 3.33, "PBE0-D3(BJ)": 3.35, "r²SCAN-D4": 3.39, "B2GP-PLYP-D3(BJ)": 3.33, "CCSD(T)": 3.18}, {"member": "e⁻ + TaCl3(NH2) → TaCl3⁻ + NH2", "note": "The doublet of TaCl3⁻ lies too close to its quartet to be sure of its spin.", "ωB97M-V": 2.74, "PBE0-D3(BJ)": 2.67, "r²SCAN-D4": 2.7, "B2GP-PLYP-D3(BJ)": 2.87, "CCSD(T)": 2.7}, {"member": "e⁻ + MoCl3(NH2) → MoCl3⁻ + NH2", "ωB97M-V": 0.49, "PBE0-D3(BJ)": 0.64, "r²SCAN-D4": 0.81, "B2GP-PLYP-D3(BJ)": 0.75, "CCSD(T)": 0.59}, {"member": "e⁻ + WCl3(NH2) → WCl3⁻ + NH2", "ωB97M-V": 1.75, "PBE0-D3(BJ)": 1.76, "r²SCAN-D4": 1.85, "B2GP-PLYP-D3(BJ)": 1.93, "CCSD(T)": 1.69}, {"member": "e⁻ + RuCl3(NH2) → RuCl3⁻ + NH2", "note": "CCSD(T) is unsure, since its triples move it by 0.82 eV for this value.", "ωB97M-V": -1.41, "PBE0-D3(BJ)": -1.19, "r²SCAN-D4": -0.99, "B2GP-PLYP-D3(BJ)": -0.98, "CCSD(T)": -1.28}, {"member": "e⁻ + IrCl3(NH2) → IrCl3⁻ + NH2", "note": "In the reference determinant of B2GP-PLYP-D3(BJ), IrCl3(NH2) is a mixture of spins (⟨S²⟩ is 1.12, against 0.75 for a pure doublet), which makes B2GP-PLYP-D3(BJ) less sure. The quartet of IrCl3⁻ lies too close to its doublet to be sure of its spin.", "ωB97M-V": -1.02, "PBE0-D3(BJ)": -0.68, "r²SCAN-D4": -0.43, "B2GP-PLYP-D3(BJ)": -0.84, "CCSD(T)": -0.8}, {"member": "e⁻ + SiCl3(NH2) → SiCl3⁻ + NH2", "ωB97M-V": 1.71, "PBE0-D3(BJ)": 1.69, "r²SCAN-D4": 1.67, "B2GP-PLYP-D3(BJ)": 1.77, "CCSD(T)": 1.8}, {"member": "e⁻ + GeCl3(NH2) → GeCl3⁻ + NH2", "ωB97M-V": -0.34, "PBE0-D3(BJ)": -0.32, "r²SCAN-D4": -0.43, "B2GP-PLYP-D3(BJ)": -0.26, "CCSD(T)": -0.19}, {"member": "e⁻ + SnCl3(NH2) → SnCl3⁻ + NH2", "ωB97M-V": -1.06, "PBE0-D3(BJ)": -1.11, "r²SCAN-D4": -1.21, "B2GP-PLYP-D3(BJ)": -1.15, "CCSD(T)": -1.02}], "agreement": {"margin": 0.05, "all methods": {"on_each_member's_sign": {"agree": 11, "disagree": 0}, "on_each_pair's_order": {"agree": 50, "disagree": 2, "too_close_to_tell": 3}}, "PBE0-D3(BJ) against ωB97M-V": {"on_each_member's_sign": {"agree": 11, "disagree": 0}, "on_each_pair's_order": {"agree": 53, "disagree": 0, "too_close_to_tell": 2}, "mean_difference": 0.0818, "mean_absolute_difference_as_percent_of_the_mean_size": 6.7, "mean_absolute_difference_in_changes_between_members_as_percent_of_their_mean_size": 7.5}, "r²SCAN-D4 against ωB97M-V": {"on_each_member's_sign": {"agree": 11, "disagree": 0}, "on_each_pair's_order": {"agree": 50, "disagree": 1, "too_close_to_tell": 4}, "mean_difference": 0.167, "mean_absolute_difference_as_percent_of_the_mean_size": 14.0, "mean_absolute_difference_in_changes_between_members_as_percent_of_their_mean_size": 15.8}, "B2GP-PLYP-D3(BJ) against ωB97M-V": {"on_each_member's_sign": {"agree": 11, "disagree": 0}, "on_each_pair's_order": {"agree": 52, "disagree": 1, "too_close_to_tell": 2}, "mean_difference": 0.172, "mean_absolute_difference_as_percent_of_the_mean_size": 11.7, "mean_absolute_difference_in_changes_between_members_as_percent_of_their_mean_size": 9.8}, "CCSD(T) against ωB97M-V": {"on_each_member's_sign": {"agree": 11, "disagree": 0}, "on_each_pair's_order": {"agree": 53, "disagree": 0, "too_close_to_tell": 2}, "mean_difference": 0.0964, "mean_absolute_difference_as_percent_of_the_mean_size": 8.8, "mean_absolute_difference_in_changes_between_members_as_percent_of_their_mean_size": 10.0}}}]}